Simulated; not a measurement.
{"formula": "VS3O9", "space_group": "Cc", "property": "magnetic ground state among collinear orders", "method": {"name": "r²SCAN+U (U = 1 eV on V)", "program": "dft", "known_error": "On oxides and halides with a U in our tests, it told rightly whether a magnet has a net moment or is an antiferromagnet in 158 of 184, missed measured ordered moments by 0.3 μB on average, and gave an order to 10 of 11 that really have none. Its competing phases and elements may have used one too. Put on one zero, their energies agreed within 0.13 meV per atom in nine of ten, but about one magnetic run in fifty ended in another state."}, "notes": ["The moments are spins alone, and a site's is that within a sphere whose radius is about 0.4 of its atom's shortest bond.", "A label such as O1 counts that element's sites, in the structure's order.", "In our tests on oxides, the gap in r²SCAN with a U missed measured ones by 0.5 eV on average, and was about as often too wide as too narrow."], "caution": "Some of these results are doubtful; see the notes after them.", "structure": {"cell": {"a": 13.334, "b": 6.692, "c": 9.607, "beta": 123.07}, "sites": [["V", "4a", 0, 0.2041, 0], ["S", "4a", 0.0455, 0.3383, 0.69], ["S", "4a", 0.2701, 0.0141, 0.7723], ["S", "4a", 0.3598, 0.3688, 0.7019], ["O", "4a", 0.0391, 0.3175, 0.8369], ["O", "4a", 0.0508, 0.4529, 0.1471], ["O", "4a", 0.1562, 0.0227, 0.1167], ["O", "4a", 0.2646, 0.1447, 0.8861], ["O", "4a", 0.2402, 0.4299, 0.5831], ["O", "4a", 0.3333, 0.1731, 0.3425], ["O", "4a", 0.3556, 0.123, 0.7208], ["O", "4a", 0.4132, 0.4431, 0.8709], ["O", "4a", 0.4462, 0.388, 0.6548]], "relaxed_in": "r²SCAN+U (U = 1 eV on V)", "starting_structure": "a calculated one from the Alexandria database"}, "values": {"magnetic_order": "antiferromagnetic", "kind_of_order_is_decided_in_this_method": true, "net_moment_μB_per_formula_unit": 0.0, "site_moments_μB": {"V": [2.02, -2.02], "O1": [0.07, -0.07], "O2": [0.06, -0.06]}, "list_of_orders": [{"order": "the ground state's order (spins opposed in none of the V–V pairs at 5.53 Å and half at 5.73 Å)", "energy_meV_per_magnetic_atom": -41}, {"order": "spins opposed in all of the V–V pairs at 5.53 Å and all at 5.73 Å", "energy_meV_per_magnetic_atom": -41}, {"order": "spins opposed in all of the V–V pairs at 5.53 Å and none at 5.73 Å", "energy_meV_per_magnetic_atom": -40}, {"order": "spins opposed in half of the V–V pairs at 5.53 Å and half at 5.73 Å", "energy_meV_per_magnetic_atom": -21}, {"order": "parallel spins", "energy_meV_per_magnetic_atom": 0}]}, "ground_state": {"method": "r²SCAN+U", "program": "dft", "energy_above_hull_meV_per_atom": 89}, "notes_on_the_results": {"notes": ["By their coarse meshes of k-points, the list's energies can be several meV off.", "Spins are parallel out to 5.53 Å, and opposed in half of the V–V pairs at 5.74 Å and in all at 6.23 Å. The spins form (110) layers 2.3 to 3.4 Å apart, two up and two down.", "This is the lowest state found from 11 collinear starts. The list's distances and energies, per V, are from rougher runs with fewer k-points, on the structure relaxed from parallel spins. With the two compared states relaxed and with the full k-points, this state lies 47 meV per V below parallel spins. The list leaves out further states, from −21 up."]}}